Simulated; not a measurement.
{"formula": "Hf2AuAl2", "space_group": "P4/mbm", "property": "electric field gradients and quadrupole couplings", "method": {"name": "r²SCAN", "program": "dft", "known_error": "These runs use's own PAW data, which differ from the ground state's."}, "notes": ["The gradients are for atoms at rest. Vzz is the tensor's principal value of largest size. A coupling is the size of eQVzz/h, for the isotope's tabulated quadrupole moment Q (Stone, IAEA, INDC(NDS)-0833, 2021).", "Spin–orbit coupling is left out, which can move the gradients at and beside Hf and Au. In our tests it moved some heavy elements' by next to nothing, and Bi's in Bi₂Se₃ by over half."], "caution": "Some of these results are doubtful; see the notes after them.", "values": {"sites": {"Hf": {"Vzz_1e21_V_per_m2": -22.3, "asymmetry": 0.01, "isotope": "177Hf", "quadrupole_coupling_size_MHz": 1815, "highest_NQR_line_MHz": 389}, "Au": {"Vzz_1e21_V_per_m2": -2.86, "asymmetry": 0.0, "Vzz_axis": "along c", "isotope": "197Au", "quadrupole_coupling_size_MHz": 37.8, "highest_NQR_line_MHz": 18.9}, "Al": {"Vzz_1e21_V_per_m2": -1.51, "asymmetry": 0.17, "isotope": "27Al", "quadrupole_coupling_size_MHz": 5.37, "highest_NQR_line_MHz": 1.6}}}, "structure": {"cell": {"a": 6.527, "c": 4.281}, "sites": [["Hf", "4g", 0.163, 0.663, 0], ["Au", "2b", 0, 0, 0.5], ["Al", "4h", 0.3625, 0.8625, 0.5]], "relaxed_in": "r²SCAN", "starting_structure": "a calculated one from the Alexandria database"}, "ground_state": {"method": "r²SCAN", "program": "dft", "energy_above_hull_meV_per_atom": 14, "magnetic_order": "none"}, "notes_on_the_results": {"notes": ["By Löwdin's projections in the DFT code, Au's d orbitals hold 9.47 electrons, and dxy + dx²−y² − (dxz + dyz)/2 − dz² is −0.09, with z along the axis of Vzz. These counts move charge from anions to cations, so they compare only between sites with like neighbours, and to about 0.03 electron. A positive imbalance makes Vzz more positive, but uneven p orbitals, which aren't counted, often outweigh it.", "The gradient at Au is less sure than the known error says. Those of linear gold(I) were 11 to 38% too small, and those of square-planar gold(III) up to 1.9 mm/s off, most of all where the measured one is near zero.", "At Hf and Al, a coarser mesh of k-points may change the gradient by up to a quarter, or by 0.04 × 10²¹ V/m² where it is small."]}, "run_times": {"this_property": ["r²SCAN single point with electric field gradients (10 atoms, 2,106 k-points): 2.2 min on 4 vCPUs (Intel Xeon).", "r²SCAN single point with electric field gradients on a coarser k-mesh as a check (10 atoms, 980 k-points): 64 s on 4 vCPUs (Intel Xeon).", "r²SCAN single point (10 atoms, 504 k-points): 17 s on 4 vCPUs (AMD EPYC).", "Together these used 14 vCPU-minutes."]}}